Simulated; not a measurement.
{"formula": "Sr2CuOsO6", "space_group": "I4/m", "property": "plasma frequency and Fermi velocity", "method": {"name": "r²SCAN+U (U = 3 eV on Cu)", "program": "The DFT code and BoltzTraP2 26.3.1", "known_error": "In our tests on 28 metals, its plasma frequencies missed the measured ones by 13% in the median and were mostly too high, most of all in the magnets Fe and FeSn, at 1.7 and 2.6 times the measured."}, "notes": ["BoltzTraP2 interpolated the bands from 242 irreducible k-points. The sums over the Fermi surface are at 300 K, without spin–orbit coupling. The plasma frequency is Drude's, unscreened. All electrons are taken to have one mean free path λ, which isn't calculated. Correlations that make electrons heavier are left out.", "These figures depend on the U, and this method can leave a real Mott insulator metallic.", "These are the figures of the magnetic order that is given, and can change much with that order.", "The remaining notes are on the crystal's structure and ground state.", "The magnetic orders were compared without spin–orbit coupling, which is strong on Os, and can change which is lowest.", "r²SCAN+U can choose the wrong magnetic order, or give one to a crystal that really has none."], "caution": "The crystal's structure or ground state is in some doubt; see the notes after the results.", "values": {"plasma_frequency_eV": 1.6, "rms_fermi_velocity_1e5_m_per_s": 1.72, "resistivity_times_mean_free_path_1e-16_ohm_m2": 35.9, "lowest_plasma_frequency_eV": 1.42, "highest_plasma_frequency_eV": 1.68, "resistivity_times_mean_free_path_along_best_axis_1e-16_ohm_m2": 35.4, "resistivity_times_mean_free_path_along_worst_axis_1e-16_ohm_m2": 37.0, "spin_polarisation_of_current_percent": 100}, "structure": {"cell": {"a": 5.358, "c": 8.568}, "sites": [["Sr", "4d", 0, 0.5, 0.25], ["Cu", "2a", 0, 0, 0], ["Os", "2b", 0, 0, 0.5], ["O", "4e", 0, 0, 0.2738], ["O", "8h", 0.1993, 0.3095, 0]], "relaxed_in": "r²SCAN+U (U = 3 eV on Cu)", "starting_structure": "a calculated one from the Materials Project"}, "ground_state": {"method": "r²SCAN+U", "program": "dft", "energy_above_hull_meV_per_atom": 12, "magnetic_order": "ferrimagnetic"}, "notes_on_the_results": {"notes": ["The plasma frequency is 1.68 eV in the ab plane and 1.42 along c, with a root mean square of 1.60.", "The resistivity times λ is 35.4 × 10⁻¹⁶ Ω m² in the ab plane and 37.0 along c, with a harmonic mean of 35.9.", "The mean plasma frequency is 1.60 eV for the majority spin and 0.00 eV for the minority spin, which add in squares. In these sums the two spins have 0.41 and 0.00 states per eV and atom. With one relaxation time, the current's spin polarisation is 100%, in favour of the majority spin.", "The remaining notes are on the crystal's structure and ground state.", "The crystal comes out as a metal with its U, which suits insulators: a U favours moments, and an order of charges or orbitals that would open a gap can be missed."]}, "run_times": {"this_property": ["r²SCAN+U single point with band energies, 3 runs (10 atoms, 784 k-points, spin-polarised): from 16 s (bands at 87 k-points) to 25 s (bands at 320 k-points) on 16 vCPUs (AMD EPYC), summing to 61 s.", "BoltzTraP2, band interpolation and Boltzmann transport, 2 runs (10 atoms, 3 bands): 5 s (87 irreducible k-points) and 5 s (242 irreducible k-points) on 4 vCPUs (Intel Xeon).", "Together these used 17 vCPU-minutes."]}}